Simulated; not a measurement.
{"material": "amorphous Si₇₈B₂₂ oxynitride with 43% N", "nominal_atomic_percent": {"B": 8.61, "N": 26.17, "O": 34.7, "Si": 30.52}, "how_its_cells_were_made": "The learned potential PET-MAD-S 1.6 cooled 6 melts of about 100 atoms (starting temperature 3700 to 4500 K) at 100 to 120 K/ps, with its pressure corrected to DFT's, to 45% of their starting temperature, and then to 300 K in a few ps. VASP, in r²SCAN+rVV10 without spin, then relaxed each glass's atoms and volume at 0 K. Springs kept the hot anions from pairing. So fast a quench leaves more disorder than a real glass has, and the composition may really crystallise or unmix.", "cell": "Number 1 of 6. One cell's values scatter about the glass's.", "atoms_in_the_cell": {"B": 9, "N": 27, "O": 35, "Si": 31}, "structure": {"method": "A learned potential's quench, last relaxed in r²SCAN+rVV10 by our DFT code.", "cubic_cell_side_angstrom": 10.8, "positions_angstrom": {"B": [[7.24, 5.65, 7.35], [8.7, 4.5, 1.02], [3.53, 1.23, 2.92], [6.88, 3.87, 7.81], [10.34, 4.54, 5.11], [8.08, 3.31, 5.08], [7.68, 6.98, 1.19], [7.77, 1.84, 7.23], [10.36, 9.7, 5.73]], "N": [[4.84, 1.6, 3.36], [6.94, 3.05, 4.18], [2.44, 9.2, 3.07], [9.88, 8.49, 6.54], [1.05, 1.05, 10.17], [1.38, 9.03, 8.9], [7.24, 6.91, 6.72], [8.19, 5.8, 0.57], [7.99, 3.5, 0.21], [4.28, 3.76, 4.86], [7.79, 8.75, 3.55], [1.01, 10.09, 5.79], [8.26, 8.29, 0.85], [0.44, 6.16, 7.86], [9.47, 10.46, 4.88], [9.56, 10.19, 9.99], [0.54, 4.04, 3.98], [7.88, 8.92, 8.75], [7.11, 0.81, 10.09], [2.74, 1.16, 4.2], [7.43, 4.97, 8.62], [6.67, 2.49, 8.01], [0.64, 0.04, 3.07], [1.96, 6.91, 10.43], [5.47, 2.61, 10.76], [0.05, 6.12, 5.03], [1.02, 9.39, 0.58]], "O": [[10.04, 7.42, 9.8], [8.95, 4.31, 4.81], [5.57, 7.94, 4.62], [10.66, 3.98, 6.4], [8.38, 0.7, 7.72], [7.32, 9.46, 6.21], [6.22, 5.61, 4.33], [3.33, 9.95, 7.17], [1.78, 7.77, 6.48], [0.91, 2.7, 1.6], [5.66, 5.21, 10.6], [2.47, 4.57, 6.81], [1.34, 5.96, 2.22], [5.2, 9.14, 2.44], [6.95, 0.38, 4.34], [3.6, 9.14, 0.38], [9.67, 4.31, 1.9], [8.3, 2.39, 6.12], [2.74, 2.68, 10.33], [10.4, 8.39, 2.6], [4.68, 0.72, 8.78], [9.68, 2.07, 3.29], [2.4, 1.55, 7.8], [4.52, 1.37, 6.26], [0.92, 3.55, 8.7], [2.69, 5.84, 4.43], [4.55, 6.13, 6.27], [7.17, 1.47, 1.95], [3.62, 7.09, 1.8], [3.33, 4.7, 0.82], [6.76, 4.54, 6.6], [5.38, 4.14, 2.25], [3.05, 1.12, 1.64], [9.08, 10.59, 2.17], [6.64, 6.95, 2.09]], "Si": [[3.47, 5.07, 5.63], [6.27, 8.14, 3.16], [5.91, 6.64, 5.54], [8.93, 8.55, 10.09], [0.89, 9.36, 2.27], [2.25, 8.62, 10.47], [9.89, 0.49, 3.41], [1.75, 2.24, 9.11], [6.52, 1.61, 3.41], [0.7, 7.11, 9.23], [1.93, 1.84, 0.71], [2.54, 6.08, 1.12], [5.84, 1.7, 9.33], [1.82, 10.55, 4.24], [1.19, 5.59, 3.84], [3.74, 0.69, 7.48], [0.94, 4.55, 7.41], [0.41, 10.31, 10.1], [8.9, 8.98, 2.27], [0.24, 7.12, 6.37], [5.69, 4.17, 3.86], [7.85, 9.95, 4.78], [1.87, 9.26, 7.08], [8.12, 8.38, 7.12], [3.71, 8.7, 2.01], [4.07, 2.05, 4.86], [8.16, 10.68, 9.11], [4.86, 4.11, 0.71], [7.09, 2.08, 0.49], [10.63, 3.27, 2.7], [7.23, 4.91, 10.29]]}}, "density": {"method": "The volume that VASP's r²SCAN+rVV10 gave after the learned potential's quench.", "known_error": "It was 4% from the measured density (root mean square) in 45 oxide glasses and dense films.", "g_per_cm3": 2.51}, "thermal_conductivity": {"method": "Calculated by the harmonic theory of Allen and Feldman, in r²SCAN+rVV10 without spin, by our plane-wave PAW DFT code. That relaxed the cell's atoms again at its volume, to 0.003 eV/Å, and found its force constants by perturbation theory, at 500 eV and Γ. They were interpolated to 4×4×4 wavevectors, with the long-ranged forces of the Born charges. A mode's diffusivity sums its couplings to the others by the heat flux, and we gave that sum's delta function a Gaussian's standard deviation of 1.8 meV, which is four spacings of the lower half of the modes. The modes have Bose–Einstein statistics, and the structure is frozen at every temperature. Anharmonicity, the long free paths of sound waves, any electrons' heat and a film's interfaces are left out.", "known_error": "It usually reads low, and it failed its check on films. For about 55 bulk oxide glasses at room temperature, it gave a median 0.8 of the measured value, and 0.65 to 1.1 for eight in ten. About a quarter of those were measured as diffusivities, which we multiplied by our own heat capacities. For 19 oxide and nitride films the median was 0.8 too, but that range was 0.5 to 1.6, and it predicted the changes between one laboratory's films no better than assuming none. In–Zn and In–Ga–Zn oxides read 0.45 to 0.75, and no oxide of Hf or Zr could be checked. Other temperatures are nearly unchecked, and the cold values can be much lower still, as Si₃N₄'s was at 100 K.", "at_300_k_w_per_m_k": 0.983, "along_x_y_and_z_at_300_k_w_per_m_k": [0.909, 0.925, 1.11], "by_temperature_w_per_m_k": {"100 K": 0.405, "150 K": 0.614, "200 K": 0.772, "250 K": 0.891, "300 K": 0.983, "400 K": 1.11, "500 K": 1.19, "600 K": 1.24}}, "dielectric_response": {"method": "Perturbation theory in r²SCAN+rVV10 by our DFT code, on a shifted 2×2×2 mesh, with the ions' part from the harmonic modes at Γ. One soft mode can dominate that part in a cell.", "known_error": "These weren't themselves checked against measurements. In 356 oxide cells both constants were a median 2% above those of a method in VASP, whose static constant erred by about 25% against measured oxides. That one was 1.6 to 1.8 times too high for five of nine films with much La or Zr, and only 0.4 to 0.6 of the four highest measured constants, those of Nb₂O₅, SrTa₂O₆, LaLuO₃ and a bismuth borate.", "electronic_dielectric_constant": 2.86, "static_dielectric_constant": 5.29, "mean_born_charges_e": {"B": 2.13, "N": -2.1, "O": -1.76, "Si": 3.2}}, "run_times": ["r²SCAN+rVV10 relaxation, perturbation theory with a field and Allen–Feldman sums in our DFT code (102 atoms): 324 s on 16 vCPUs (AMD EPYC)."]}